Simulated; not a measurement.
{"formula": "YSc2Zn", "space_group": "Immm", "property": "relaxed structure and formation energy", "method": {"name": "r²SCAN", "program": "dft", "known_error": "On alloys and other crystals with few anions or none in our tests, it missed measured formation enthalpies by 0.05 eV per atom and volumes by 1.5% on average. Its competing phases and elements may have used any of our builds. Put on one zero, their energies agreed within 0.13 meV per atom in nine of ten, but about one magnetic run in fifty ended in another state."}, "notes": ["A learned potential took the relaxation's first steps, and DFT finished it. No distortion of lower symmetry was looked for, except any that an order of spins or orbitals brings, so the crystal may be unstable against one.", "The hull is built from a list of measured and predicted phases of these elements, in the same method. Most of those were relaxed by a learned potential and then loosely by DFT, which in a few left the potential's cell as it was.", "In our tests the cohesive energies of 22 transition metals missed by 0.4 eV per atom on average, and a compound carries its elements' errors in proportion.", "The states at the Fermi level are averaged over about 0.1 eV.", "The formation energy is relative to hcp Y (ferromagnetic in r²SCAN, unlike the real metal; the moments lower that metal by about 40 meV per Y atom), hcp Sc (ferromagnetic in r²SCAN, unlike the real metal; the moments lower that metal by about 40 meV per Sc atom) and hcp Zn.", "Our list of phases has no other structure of this formula, so none was compared."], "structure": {"cell": {"a": 3.485, "b": 5.057, "c": 10.795}, "sites": [["Y", "2a", 0, 0, 0], ["Sc", "4j", 0.5, 0, 0.2874], ["Zn", "2c", 0.5, 0.5, 0]], "relaxed_in": "r²SCAN", "before_relaxation": {"source": "a calculated one from the Alexandria database", "space_group": "Immm", "cell": {"a": 3.49, "b": 5.063, "c": 10.752}, "sites": [["Y", "2a", 0, 0, 0], ["Sc", "4j", 0.5, 0, 0.2847], ["Zn", "2c", 0.5, 0.5, 0]]}}, "values": {"formation_energy_eV_per_atom": -0.174, "energy_above_hull_meV_per_atom": 48, "cohesive_energy_eV_per_atom": 3.59, "band_gap_eV": 0.0, "states_at_fermi_level_per_eV_per_atom": 1.06, "unenhanced_sommerfeld_coefficient_mJ_per_K2_per_mol_of_atoms": 2.49, "density_g_per_cm3": 4.26, "volume_Å3_per_atom": 23.78, "magnetic_order": "none", "dimensions_of_bonding": 3, "is_polar": false, "nearest_neighbours_Å": {"Sc–Zn": 2.88, "Y–Zn": 3.07}, "neighbours": {"Y": "4 Zn at 3.07 Å, 8 Sc (4 at 3.41 and 4 at 3.56 Å) and 2 Y at 3.48 Å", "Sc": "2 Zn at 2.88 Å (74° apart), 6 Sc (4 at 3.18 and 2 at 3.48 Å) and 4 Y (2 at 3.41 and 2 at 3.56 Å)", "Zn": "4 Sc at 2.88 Å and 4 Y at 3.07 Å"}, "shortest_distances_of_other_pairs_Å": {"Zn–Zn": 3.48}, "lowest_mixture_of_other_formulas": [{"formula": "Sc2Zn", "space_group": "Pnma", "share_of_atoms": 0.75, "formation_energy_eV_per_atom": -0.295, "structure_is_from": "OQMD"}, {"formula": "Y", "share_of_atoms": 0.25}], "energy_above_that_mixture_meV_per_atom": 48}, "notes_on_the_results": {"notes": ["No lower state came from starting with parallel or opposed spins."]}, "run_times": {"relaxation_and_ground_state": ["The learned potential PET-MAD, first guess at the structure, which DFT may not use (4 atoms): 10 s on 4 vCPUs (AMD EPYC).", "r²SCAN single point, 13 runs: from 4 s (4 atoms, 480 k-points, light settings) to 25 s (8 atoms, 240 k-points, spin-polarised, light settings) on 4 vCPUs (AMD EPYC), summing to 2.8 min.", "r²SCAN single point, 3 runs (8 atoms, spin-polarised, light settings): from 12 s (240 k-points) to 19 s (288 k-points) on 16 vCPUs (AMD EPYC), summing to 46 s.", "r²SCAN relaxation (4 atoms, 432 k-points, 5 steps): 7 s on 4 vCPUs (AMD EPYC).", "r²SCAN relaxation (4 atoms, 2,560 k-points, 4 steps): 15 s on 16 vCPUs (AMD EPYC).", "r²SCAN single point with band energies (4 atoms, 480 k-points, bands at 408 k-points): 17 s on 4 vCPUs (AMD EPYC).", "Together these used 30 vCPU-minutes."]}}